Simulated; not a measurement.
{"formula": "C5H9BCl3CuNO3", "space_group": "Cc", "property": "refractive index and optical absorption", "method": {"name": "r²SCAN+rVV10 by independent particles, moved to HSE06's gap, without excitons, local fields, phonons or spin–orbit coupling", "program": "dft", "known_error": "We have no test on magnets, and in our tests on 54 other crystals with direct gaps over 1.2 eV, it missed the refractive index measured below the gap by 3% on average."}, "notes": ["The onsets share the error of HSE06's gap. In our tests on nine magnetic oxides of copper, HSE06's gap was always wider than the measured one, by 1.4 eV on average.", "The remaining notes are on the crystal's structure and ground state.", "r²SCAN binds monovalent Cu in oxides too weakly against divalent Cu and the metal, by about 0.1 eV for each Cu atom in our test against measurement. So it makes Cu₂O unstable against CuO and Cu, though the real one is stable. r²SCAN binds monovalent Cu in halides too weakly against divalent Cu and the metal, by 0.3 to 0.5 eV for each Cu atom in our tests against measurement. So it makes the real CuCl, CuBr and CuI unstable, and halides with less Cu too stable.", "Without a U, the gap in r²SCAN+rVV10 of a compound with moments on an open d shell can be several times too narrow.", "r²SCAN+rVV10 can choose the wrong magnetic order, or give one to a crystal that really has none."], "caution": "Some of these results are doubtful; see the notes after them.", "structure": {"cell": {"a": 13.728, "b": 3.734, "c": 19.885, "beta": 97.37}, "sites": [["N", "4a", -0.0014, 0.0686, 0.0009], ["H", "4a", 0.0275, 0.4242, 0.2314], ["H", "4a", 0.04, 0.1109, 0.0471], ["H", "4a", 0.116, 0.1784, 0.4662], ["H", "4a", 0.1584, 0.3911, 0.8141], ["H", "4a", 0.2739, 0.2725, 0.4227], ["H", "4a", 0.3491, 0.4488, 0.8284], ["H", "4a", 0.3782, 0.1962, 0.536], ["H", "4a", 0.3959, 0.355, 0.7092], ["H", "4a", 0.3945, 0.3642, 0.1504], ["Cu", "4a", 0.2162, 0.4235, 0.6508], ["B", "4a", 0.0409, 0.3326, 0.3314], ["C", "4a", 0.0407, 0.0948, 0.4521], ["C", "4a", 0.3494, 0.3617, 0.4302], ["C", "4a", 0.3921, 0.4801, 0.8778], ["C", "4a", 0.405, 0.319, 0.4925], ["C", "4a", 0.4891, 0.3548, 0.8883], ["O", "4a", 0.1287, 0.4918, 0.3507], ["O", "4a", 0.3614, 0.4257, 0.665], ["O", "4a", 0.4924, 0.1746, 0.7673], ["Cl", "4a", 0.0498, 0.4215, 0.6322], ["Cl", "4a", 0.2216, 0.0547, 0.7425], ["Cl", "4a", 0.2281, 0.1977, 0.0626]], "relaxed_in": "r²SCAN+rVV10", "starting_structure": "a measured one from the Crystallography Open Database"}, "values": {"refractive_index_at_long_wavelengths": 1.71, "electronic_permittivity": 2.94, "refractive_index_at_589_nm": 1.75, "refractive_index_at_589_nm_by_polarisation": {"along b": 1.66, "at 4° from a": 1.78, "nearly perpendicular to the ab plane": 1.8}, "birefringence_at_long_wavelengths": 0.135, "birefringence_at_589_nm": 0.145, "abbe_number": 30, "onset_of_direct_absorption_at_1_per_μm_eV": 3.47, "onset_above_band_gap_eV": 0.09, "onset_of_direct_absorption_at_10_per_μm_eV": 4.54, "direct_absorption_at_589_nm_per_μm": 0, "efficiency_of_an_ideal_solar_cell_0.5_μm_thick_by_direct_absorption_percent": 0.9}, "ground_state": {"method": "r²SCAN+rVV10", "program": "dft", "energy_above_hull_meV_per_atom": 155, "magnetic_order": "antiferromagnetic"}, "notes_on_the_results": {"notes": ["Every transition is moved up by 1.92 eV, which makes the least direct gap 3.42 eV, as in HSE06. The band gap in HSE06 is 3.37 eV, and without phonons nothing is absorbed between the two.", "The transition across r²SCAN+rVV10's least direct gap is forbidden or nearly so: its Kane energy 2|p|²/m is under 0.01 eV. No transition at that point up to 3.0 eV higher has a mean Kane energy of 1 eV.", "Some polarisation reaches 1 per μm at 3.44 eV, and each has done so by 3.99 eV. But they don't all reach it at once until 4.21 eV.", "Up to 10 eV, the mean ε₂, smoothed by 0.1 eV, has 6 peaks, of which the lowest in energy and the most prominent are 0.29 at 3.6 eV, 0.66 at 4.6 eV, 2.5 at 6.5 eV and 3.3 at 7.2 eV.", "The shift exceeds the gap that it corrects, so the strength of the absorption near the edge is uncertain. Where that absorption is strong, the index is uncertain too, even at long wavelengths. In a magnet one shift for all transitions is crude, and those within an ion's own shell, which colour many such crystals, are missing. Local fields, which are strong in a molecule or a molecular ion, would lower the index most along its bonds, and can halve the birefringence, though they hardly changed a carbonate's."]}, "run_times": {"this_property": ["HSE06 single point with band energies (92 atoms, 10 k-points, bands at 8 k-points, spin-polarised): 6.7 min on 32 vCPUs (Intel Xeon).", "r²SCAN+rVV10 single point with independent-particle optics (92 atoms, 45 k-points, 425 bands, k·p interpolation between the k-points, spin-polarised): 5.5 min on 16 vCPUs (AMD EPYC).", "r²SCAN+rVV10 single point with independent-particle optics (92 atoms, 45 k-points, 1 k-point for the optics, 111 empty bands, spin-polarised): 5.3 min on 16 vCPUs (Intel Xeon).", "Together these used 6.4 vCPU-hours."]}}